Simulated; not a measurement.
{"formula": "CoP2O7", "space_group": "P2_1", "property": "spontaneous polarisation and its reversal", "method": {"name": "r²SCAN+U (U = 2.3 eV on Co), with a search for a non-polar structure from which the Berry phase could be followed, at 0 K", "program": "The DFT code, with our own scripts for that search", "known_error": "The error of these figures isn't known, since our tests against measurement counted no such run."}, "notes": ["References were sought only in the crystal's primitive cell. An antipolar order that needs a larger cell wasn't tried, and could lie far lower, even below the crystal.", "The remaining notes are on the crystal's structure and ground state.", "In our tests on oxides, the gap in r²SCAN with a U missed measured ones by 0.5 eV on average, and was about as often too wide as too narrow.", "r²SCAN+U can choose the wrong magnetic order, or give one to a crystal that really has none."], "caution": "Some of these results are doubtful; see the notes after them.", "structure": {"cell": {"a": 4.92, "b": 8.197, "c": 6.795, "beta": 105.22}, "sites": [["Co", "2a", 0.2171, 0, 0.2252], ["P", "2a", 0.25, 0.7365, 0.6111], ["P", "2a", 0.3701, 0.3145, 0.9999], ["O", "2a", 0.0117, 0.67, 0.6921], ["O", "2a", 0.1309, 0.4367, 0.9707], ["O", "2a", 0.139, 0.837, 0.4238], ["O", "2a", 0.282, 0.139, 0.0019], ["O", "2a", 0.43, 0.8578, 0.7802], ["O", "2a", 0.4394, 0.5947, 0.5845], ["O", "2a", 0.4676, 0.8396, 0.1605]], "relaxed_in": "r²SCAN+U (U = 2.3 eV on Co)", "starting_structure": "a calculated one from the Alexandria database"}, "values": {"spontaneous_polarisation_μC_per_cm2": null, "switching_barrier_upper_bound_meV_per_atom": null, "polar_well_depth_upper_bound_meV_per_atom": null, "ideal_switching_field_upper_bound_MV_per_cm": null, "reference_energy_above_the_crystal_meV_per_atom": null, "reference_structure": {"space_group": "P-1", "cell": {"a": 4.852, "b": 6.713, "c": 8.216, "alpha": 86.06, "beta": 85.48, "gamma": 70.31}, "sites": [["Co", "1a", 0, 0, 0], ["Co", "1h", 0.5, 0.5, 0.5], ["P", "2i", 0.0154, 0.643, 0.2969], ["P", "2i", 0.3744, 0.1815, 0.2113], ["O", "2i", 0.0129, 0.2444, 0.8692], ["O", "2i", 0.1019, 0.1317, 0.1888], ["O", "2i", 0.1358, 0.7312, 0.4282], ["O", "2i", 0.2638, 0.4075, 0.6532], ["O", "2i", 0.2834, 0.4147, 0.2826], ["O", "2i", 0.4184, 0.8275, 0.9359], ["O", "2i", 0.4395, 0.9599, 0.6535]]}}, "ground_state": {"method": "r²SCAN+U", "program": "dft", "energy_above_hull_meV_per_atom": 130, "magnetic_order": "antiferromagnetic", "kind_of_order_is_decided_in_this_method": false}, "notes_on_the_results": {"notes": ["No polarisation or barrier is given. The reference is a non-polar structure halfway to the reversed crystal, but its moments aren't the crystal's. Each atom is taken straight to a nearby place of its kind in the reversed copy, so routes on which a group turns far, and most on which layers slide, aren't tried.", "Relaxed with its symmetry held, the reference came out 87.4 meV per atom above the crystal. It is given with its own axes, origin and order of sites.", "With a U this crystal's electrons have several states, which weren't searched again in the reference. That could therefore lie lower, so its energy, the well's depth and the field aren't given as values. Where a reference slides back into the crystal, it is relaxed again from a symmetric filling of the orbitals, which can leave it tens of meV per atom too high.", "The remaining notes are on the crystal's structure and ground state.", "Another structure of this formula, one from the Materials Project in space group P-1, lies 8 meV per atom below the crystal.", "Against the structure on which the magnetic orders were first compared, the lowest one's relaxation strains the crystal by up to 1.4% and shifts atoms by up to 0.07 Å."]}, "run_times": {"this_property": ["r²SCAN+U relaxation, 2 runs (20 atoms, spin-polarised): 27 s (80 k-points, 2 steps) and 2.0 min (72 k-points, 21 steps) on 16 vCPUs (AMD EPYC).", "r²SCAN+U single point (20 atoms, 160 k-points, spin-polarised): 32 s on 16 vCPUs (AMD EPYC).", "r²SCAN+U single point with band energies, 2 runs (20 atoms, 160 k-points, spin-polarised): 42 s (bands at 60 k-points) and 63 s (bands at 303 k-points) on 16 vCPUs (AMD EPYC).", "Together these used 76 vCPU-minutes."]}}